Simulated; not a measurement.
{"formula": "La2AlN3", "space_group": "C2/c", "property": "Bader charges", "method": {"name": "r²SCAN, with Bader's analysis of the density", "program": "our DFT code", "known_error": "In our tests on over 100 crystals, our DFT code's and VASP's mean charges of an element differed by 0.01 e in the median, and by about 0.3 e at most, in perchlorates, where our DFT code's match a calculation with all the electrons."}, "notes": ["Sites are numbered by element in the order of the structure's list, and are given only where an element's atoms differ by 0.05 e or more.", "A Bader charge is not an oxidation state: in a salt it's usually smaller, and in an alloy it also counts how the atoms share the space.", "Our own script averages the atoms' charges, and gives any maximum of the density on a bond between two like atoms of a non-metal or metalloid to those atoms.", "The remaining notes are on the crystal's structure and ground state.", "The gap in r²SCAN is typically 20 to 30% too narrow, by our tests."], "structure": {"cell": {"a": 5.668, "b": 10.857, "c": 11.972, "beta": 92.86}, "sites": [["La", "8f", 0.2434, 0.1053, 0.425], ["La", "8f", 0.2438, 0.206, 0.8502], ["Al", "8f", 0.2363, 0.4994, 0.3347], ["N", "4e", 0, 0.5855, 0.25], ["N", "4e", 0, 0.9995, 0.25], ["N", "8f", 0.178, 0.3285, 0.369], ["N", "8f", 0.2213, 0.0984, 0.0341]], "relaxed_in": "r²SCAN", "starting_structure": "a calculated one from the Alexandria database"}, "values": {"mean_charges_e": {"La": 1.85, "Al": 2.45, "N": -2.05}, "charges_of_unlike_sites_e": {"N1": -2.19, "N2": -2.2, "N3": -1.98, "N4": -1.98}, "mean_basin_volumes_Å3": {"La": 19.2, "Al": 3.8, "N": 16.6}}, "ground_state": {"method": "r²SCAN", "program": "our DFT code", "energy_above_hull_meV_per_atom": 0, "magnetic_order": "none"}, "run_times": {"this_property": ["Our DFT code, r²SCAN single point with Bader charges (24 atoms, 120 k-points): 19 s on 16 vCPUs (Intel Xeon)."]}}